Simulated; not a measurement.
{"title": "The residual resistivity of ZrN (rock salt) with Ru on sites of Zr, 2.9 for each 100 of all its sites, which is 6% of its Zr sites", "composition, at.%": {"Zr": 47.1, "N": 50.0, "Ru": 2.9}, "the perfect crystal": "ZrN (rock salt), Fm-3m (225)", "series": ["The residual resistivity of ZrN (rock salt) with Ru on sites of Zr", "The residual resistivity of ZrN (rock salt) with defects, about 3 for each 100 of all the crystal's sites", "The residual resistivity of nitrides with Ru on sites of the other element, about 3 for each 100 of all the crystal's sites"], "method": "The Kubo–Greenwood formula, summed by our own script on the levels and velocities of plane-wave PAW DFT in VASP 6.6.1, in r²SCAN, PBEsol and LDA, all on structures that PBEsol relaxed at 520 eV on 2×2×2 k-points. Each method has one self-consistent run on each cell, on 8 other inequivalent k-points, at 400 eV, with a Gaussian smearing of 0.1 eV and the PBE PAW datasets N, Zr_sv and Ru. The runs have no spin, and no moments were tried. A periodic cell conducts perfectly by itself, so each one's conductivity, as a mean over directions, was summed with an added scattering rate η of 0.1 to 0.5 eV (a Lorentzian's half width), and fitted to 1/(ρ + aη) + cη. The result is the cells' mean ρ, and the extrapolation is our own. The atoms are at rest, so it leaves out phonons, as well as grain boundaries, surfaces, spin–orbit coupling and localisation beyond the cell.", "structures found by": "Three supercells of different shapes each had 104 Zr and 104 N sites. In each, 6 random Zr atoms were replaced by Ru. Each cell was shaken and relaxed on the learned potential PET-MAD, and PBEsol then relaxed its atoms and its cell. The disorder is frozen in, and wasn't annealed. We didn't calculate whether the crystal would hold so much, or would hold it in this form, so a real film may instead have other defects, clusters or a second phase.", "our tests": "We compared about 680 of our results with about 3 defects for each 100 sites, in PBEsol, with the dilute limit by another method and program, which they needn't match exactly. In hosts with ample carriers, about 530 defects with no spin gave a median of 0.99 times that limit, with four fifths between 0.78 and 1.22 times, and all between 0.3 and 2.5. Another 70 weak scatterers, whose limit is under 5 µΩ·cm, gave 0.8 to 2.3 times, and 34 that were run with spin 0.2 to 1.9. In semimetals and other hosts with few carriers, 46 gave 0.1 to 3.3 times. That leaves out the cases that we call unresolved and ten whose guests lay in another place, and no larger amount was compared. The functionals share these errors, so their spread is no bound on them.", "lab check": "This method narrowly passed its lab check on crystals. r²SCAN (or PBEsol, for three with moments) was off by a factor of 1.32 on average, where our limit for passing is 1.35, against the measured residual resistivities of 21 crystals with 2 to 26% of vacancies or solutes. It gave 0.6 to 1.3 times the measured value, but 3.5 times for one nitride whose perfect crystal is unstable. It put in the right order all ten pairs that differ only in amount, and whose measured values differ by over 20%. None had interstitials or exchanged atoms, and none was of NiAl, TiN, Ru, Mo, Rh or Ir.", "results": {"r²SCAN": {"the residual resistivity, in µΩ·cm": 33.1, "the same from each cell alone, µΩ·cm": [33.5, 32.6, 33.3], "the same from η of 0.2 to 0.6 eV, µΩ·cm": 35.6, "the same for the perfect crystal, which should give zero, µΩ·cm": 0.1, "states at the Fermi level, per eV and atom": 0.31, "the perfect crystal's states there": 0.31}, "PBEsol": {"the residual resistivity, in µΩ·cm": 35.4, "the same from each cell alone, µΩ·cm": [37.7, 34.0, 34.4], "the same from η of 0.2 to 0.6 eV, µΩ·cm": 37.6, "the same for the perfect crystal, which should give zero, µΩ·cm": 0.1, "states at the Fermi level, per eV and atom": 0.33, "the perfect crystal's states there": 0.32}, "LDA": {"the residual resistivity, in µΩ·cm": 35.6, "the same from each cell alone, µΩ·cm": [38.1, 34.1, 34.6], "the same from η of 0.2 to 0.6 eV, µΩ·cm": 37.8, "the same for the perfect crystal, which should give zero, µΩ·cm": 0.1, "states at the Fermi level, per eV and atom": 0.33, "the perfect crystal's states there": 0.32}}, "the methods' range, as % of their mean": 7, "the resistivity over the number of defects for each 100 of all the sites, µΩ·cm": {"r²SCAN": 11, "PBEsol": 12, "LDA": 12}, "each element's rough share of the states at the Fermi level within the atoms' spheres, in r²SCAN, %": {"Zr": 75, "N": 17, "Ru": 8}, "the relaxed cells, in PBEsol": {"density, g/cm³": 7.5, "the perfect crystal's density, g/cm³": 7.4, "swelling over the perfect crystal with as many sites, % by volume (unsure by 0.5 points or more)": -0.8, "the largest principal strain of any cell against the perfect crystal, at equal volumes, % (unsure by up to 2 points)": 0.3, "rms move of the atoms from their sites, Å": 0.07, "shortest and typical distance from an atom of the first element to the nearest of the second, Å": {"Ru–Ru": [2.63, 4.91], "Ru–Zr": [2.65, 3.08], "Ru–N": [1.95, 2.2], "Zr–Zr": [3.09, 3.17], "Zr–N": [2.07, 2.25], "N–N": [2.95, 3.17]}}, "the first cell": {"vectors, Å": [[6.817, -9.083, 6.811], [-11.337, -6.795, -0.001], [4.545, -6.812, -11.351]], "atoms, Å": [["N", -2.25, -18.15, -4.56], ["N", -2.28, -9.07, -9.07], ["N", 6.83, -15.88, -2.25], ["N", 9.12, -13.62, -2.29], ["N", 0.01, -18.17, -2.3], ["N", 2.27, -11.33, -6.79], ["N", 4.55, -9.08, -6.81], ["N", -4.52, -13.62, -6.85], ["N", 0.0, -15.91, -4.54], ["N", 2.28, -13.61, -4.52], ["N", 4.55, -11.35, -4.54], ["N", -4.51, -15.88, -4.55], ["N", 2.31, -15.89, -2.27], ["N", 4.53, -13.62, -2.26], ["N", 6.83, -11.35, -2.28], ["N", -2.19, -15.89, -2.29], ["N", -4.52, -9.06, -6.83], ["N", 4.57, -15.89, 0.0], ["N", 6.82, -13.65, 0.0], ["N", -2.25, -18.16, 0.0], ["N", -2.25, -11.33, -6.82], ["N", 0.02, -9.05, -6.8], ["N", 2.26, -6.82, -6.79], ["N", -6.8, -11.34, -6.81], ["N", -2.26, -13.64, -4.54], ["N", 0.02, -11.34, -4.52], ["N", 2.28, -9.08, -4.54], ["N", 4.53, -6.82, -4.54], ["N", -4.53, -11.34, -4.54], ["N", 0.02, -13.65, -2.26], ["N", 2.28, -11.35, -2.27], ["N", 4.5, -9.09, -2.28], ["N", -4.52, -13.63, -2.27], ["N", 0.02, -15.88, -0.05], ["N", 2.29, -13.62, -0.02], ["N", 4.55, -11.36, -0.01], ["N", -4.52, -15.87, 0.0], ["N", -4.52, -6.8, -4.56], ["N", 4.56, -13.62, 2.26], ["N", 6.81, -11.36, 2.26], ["N", -2.25, -15.88, 2.27], ["N", -2.24, -9.07, -4.55], ["N", 0.02, -6.82, -4.55], ["N", 2.27, -4.57, -4.54], ["N", -6.8, -9.07, -4.56], ["N", -2.23, -11.34, -2.27], ["N", 0.01, -9.06, -2.28], ["N", 2.28, -6.85, -2.28], ["N", -6.8, -11.35, -2.28], ["N", -2.25, -13.61, 0.0], ["N", 0.02, -11.35, -0.02], ["N", 2.29, -9.07, -0.04], ["N", 4.55, -6.81, 0.01], ["N", -4.54, -11.35, 0.02], ["N", 0.0, -13.62, 2.27], ["N", 2.29, -11.34, 2.26], ["N", 4.55, -9.06, 2.28], ["N", -4.52, -13.61, 2.33], ["N", -6.82, -6.79, -2.25], ["N", 2.28, -13.62, 4.54], ["N", 4.55, -11.32, 4.54], ["N", -4.52, -15.86, 4.55], ["N", -4.53, -9.07, -2.26], ["N", -2.24, -6.81, -2.29], ["N", 0.0, -4.57, -2.29], ["N", -9.07, -9.04, -2.27], ["N", -2.25, -9.08, 0.0], ["N", 0.01, -6.81, 0.0], ["N", 2.28, -4.53, 0.02], ["N", -6.81, -9.07, 0.03], ["N", -2.28, -11.35, 2.28], ["N", 0.01, -9.07, 2.26], ["N", 2.29, -6.81, 2.28], ["N", -6.8, -11.33, 2.3], ["N", -2.25, -13.62, 4.56], ["N", -0.02, -11.35, 4.54], ["N", 2.29, -9.06, 4.53], ["N", 4.64, -6.7, 4.54], ["N", -0.06, -18.22, -6.8], ["N", -6.83, -4.53, 0.0], ["N", 6.83, -18.15, -4.53], ["N", 9.11, -15.87, -4.54], ["N", 0.03, -20.42, -4.52], ["N", -4.54, -6.8, 0.0], ["N", -2.26, -4.53, 0.0], ["N", 0.01, -2.24, 0.01], ["N", -9.07, -6.79, 0.0], ["N", -4.55, -9.08, 2.28], ["N", -2.26, -6.81, 2.27], ["N", 0.02, -4.52, 2.27], ["N", -4.52, -15.84, -9.07], ["N", 2.26, -15.91, -6.8], ["N", 4.57, -13.61, -6.82], ["N", 6.83, -11.34, -6.81], ["N", -2.25, -15.86, -6.81], ["N", 2.25, -18.17, -4.54], ["N", 4.55, -15.89, -4.52], ["N", 6.84, -13.62, -4.54], ["N", -2.31, -13.63, -9.08], ["N", 0.0, -11.35, -9.08], ["N", 2.29, -9.06, -9.07], ["N", 4.53, -6.81, -9.09], ["N", -4.53, -11.34, -9.09], ["N", 0.0, -13.65, -6.81], ["Zr", 6.81, -13.59, -6.81], ["Zr", 2.27, -20.43, -4.53], ["Zr", 4.55, -18.16, -4.52], ["Zr", 6.84, -15.88, -4.61], ["Zr", 9.12, -13.61, -4.56], ["Zr", 0.04, -13.62, -9.08], ["Zr", 2.27, -11.34, -9.07], ["Zr", 4.57, -9.06, -9.06], ["Zr", -0.01, -15.86, -6.85], ["Zr", 2.29, -13.62, -6.79], ["Zr", 4.51, -11.34, -6.8], ["Zr", -0.01, -18.17, -4.56], ["Zr", 2.26, -15.9, -4.54], ["Zr", 4.55, -13.62, -4.52], ["Zr", 6.83, -11.35, -4.55], ["Zr", 0.04, -20.49, -2.21], ["Zr", 2.26, -18.08, -2.27], ["Zr", 4.65, -15.89, -2.26], ["Zr", 6.83, -13.61, -2.27], ["Zr", -2.27, -11.35, -9.08], ["Zr", 0.01, -9.07, -9.07], ["Zr", 2.2, -6.8, -9.07], ["Zr", -4.51, -15.89, -6.81], ["Zr", -2.27, -13.56, -6.81], ["Zr", 0.02, -11.4, -6.81], ["Zr", 2.27, -9.07, -6.86], ["Zr", 4.61, -6.82, -6.81], ["Zr", -2.25, -15.9, -4.57], ["Zr", 0.01, -13.62, -4.52], ["Zr", 2.29, -11.33, -4.52], ["Zr", 4.55, -9.08, -4.56], ["Zr", -2.25, -18.16, -2.23], ["Zr", 2.27, -13.7, -2.27], ["Zr", 4.55, -11.35, -2.26], ["Zr", 0.03, -18.15, -0.02], ["Zr", 2.22, -15.89, -0.01], ["Zr", 4.56, -13.63, -0.01], ["Zr", 6.82, -11.3, -0.02], ["Zr", -4.53, -11.34, -6.82], ["Zr", -2.25, -9.08, -6.82], ["Zr", 2.27, -4.56, -6.83], ["Zr", -4.51, -13.62, -4.49], ["Zr", -2.25, -11.34, -4.54], ["Zr", 0.02, -9.07, -4.55], ["Zr", 2.27, -6.83, -4.53], ["Zr", -4.51, -15.89, -2.28], ["Zr", -2.24, -13.62, -2.27], ["Zr", 0.04, -11.28, -2.26], ["Zr", 4.53, -6.83, -2.26], ["Zr", -2.24, -15.87, 0.01], ["Zr", 0.02, -13.6, -0.01], ["Zr", 2.29, -11.34, -0.01], ["Zr", 4.54, -9.08, 0.0], ["Zr", -2.25, -18.16, 2.25], ["Zr", 0.01, -15.88, 2.32], ["Zr", 2.28, -13.63, 2.25], ["Zr", 4.56, -11.34, 2.25], ["Zr", -6.8, -11.36, -4.56], ["Zr", -4.52, -9.06, -4.56], ["Zr", -2.24, -6.81, -4.55], ["Zr", 0.02, -4.55, -4.55], ["Zr", -4.52, -11.34, -2.26], ["Zr", -2.31, -9.07, -2.29], ["Zr", 0.02, -6.82, -2.21], ["Zr", 2.27, -4.5, -2.26], ["Zr", -4.52, -13.62, -0.05], ["Zr", -2.25, -11.35, 0.0], ["Zr", 0.03, -9.09, -0.01], ["Zr", 2.29, -6.81, -0.01], ["Zr", -4.53, -15.87, 2.29], ["Zr", -2.27, -13.6, 2.28], ["Zr", 0.01, -11.34, 2.25], ["Zr", 2.29, -9.05, 2.32], ["Zr", 4.56, -6.79, 2.29], ["Zr", -2.27, -15.87, 4.49], ["Zr", 0.05, -13.62, 4.55], ["Zr", 2.27, -11.34, 4.54], ["Zr", 4.57, -9.08, 4.53], ["Zr", -6.79, -9.07, -2.27], ["Zr", -4.53, -6.8, -2.27], ["Zr", -2.27, -4.53, -2.28], ["Zr", 0.01, -2.32, -2.26], ["Zr", -6.8, -11.34, -0.04], ["Zr", -4.54, -9.07, 0.03], ["Zr", -2.26, -6.81, -0.01], ["Zr", 0.02, -4.52, -0.01], ["Zr", -4.55, -11.36, 2.3], ["Zr", -2.28, -9.1, 2.29], ["Zr", 0.01, -6.8, 2.25], ["Zr", 2.29, -4.58, 2.28], ["Zr", -2.26, -11.37, 4.55], ["Zr", 0.01, -9.07, 4.55], ["Zr", -9.07, -9.06, 0.02], ["Zr", -6.82, -6.79, 0.0], ["Zr", -4.55, -4.53, 0.01], ["Zr", -2.27, -2.25, 0.02], ["Zr", -4.51, -15.86, 6.79], ["Zr", -6.81, -9.08, 2.29], ["Ru", -2.25, -18.08, -6.81], ["Ru", -4.57, -13.6, -9.13], ["Ru", 0.08, -15.92, -2.31], ["Ru", 0.01, -6.81, -6.78], ["Ru", 2.22, -9.1, -2.31], ["Ru", -4.48, -13.6, 4.62]]}, "run_times": ["relaxations with the learned potential PET-MAD, and not DFT, 4 runs (208 atoms): 28 to 97 s each on 4 vCPUs (AMD EPYC).", "PBEsol relaxation, in VASP, 6 runs (208 atoms): 1,912 to 8,963 s each on 32 vCPUs (AMD EPYC, Intel Xeon).", "r²SCAN single point with optical matrix elements, in VASP, 6 runs (208 atoms): 1,809 to 5,713 s each on 32 vCPUs (AMD EPYC, Intel Xeon).", "PBEsol single point with optical matrix elements, in VASP, 6 runs (208 atoms): 1,784 to 3,962 s each on 32 vCPUs (AMD EPYC, Intel Xeon).", "LDA single point with optical matrix elements, in VASP, 6 runs (208 atoms): 1,789 to 5,001 s each on 32 vCPUs (AMD EPYC, Intel Xeon)."]}